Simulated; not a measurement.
{"material": "amorphous Si₈₁B₁₉ oxynitride with 50% N", "nominal_atomic_percent": {"B": 7.53, "N": 30.19, "O": 30.19, "Si": 32.09}, "how_its_cells_were_made": "The learned potential PET-MAD-S 1.6 cooled 6 melts of about 99 atoms (starting temperature 4000 to 4400 K) at 110 to 120 K/ps, with its pressure corrected to DFT's, to 45% of their starting temperature, and then to 300 K in a few ps. VASP, in r²SCAN+rVV10 without spin, then relaxed each glass's atoms and volume at 0 K. Springs kept the hot anions from pairing. So fast a quench leaves more disorder than a real glass has, and the composition may really crystallise or unmix.", "cell": "Number 3 of 6. One cell's values scatter about the glass's.", "atoms_in_the_cell": {"B": 7, "N": 31, "O": 30, "Si": 33}, "structure": {"method": "A learned potential's quench, last relaxed in r²SCAN+rVV10 by our DFT code.", "cubic_cell_side_angstrom": 10.665, "positions_angstrom": {"B": [[1.14, 3.99, 9.44], [7.64, 8.95, 4.96], [8.79, 1.32, 0.7], [2.13, 5.92, 2.2], [0.9, 10.5, 0.38], [0.26, 5.97, 4.12], [6.39, 3.94, 2.08]], "N": [[1.28, 5.43, 3.2], [5.2, 1.01, 6.96], [9.76, 2.96, 3.42], [5.16, 3.4, 5.46], [3.97, 3.06, 0.26], [3.27, 5.36, 5.28], [10.32, 1.46, 7.98], [9.36, 2.56, 0.19], [7.19, 9.94, 8.41], [7.78, 5.02, 9.77], [3.38, 5.18, 1.93], [7.73, 3.64, 2.33], [0.67, 9.96, 6.42], [9.64, 5.34, 4.17], [8.4, 0.83, 2.03], [6.43, 7.17, 10.04], [2.07, 9.93, 8.34], [8.62, 9.42, 5.91], [9.58, 5.4, 1.27], [1.13, 3.54, 5.21], [7.99, 7.33, 7.74], [6.85, 7.79, 5.33], [3.04, 1.77, 6.05], [5.58, 6.03, 3.79], [6.1, 1.2, 9.6], [10.42, 4.15, 9.28], [4.73, 5.52, 9.48], [2.82, 3.05, 3.39], [5.94, 5.1, 1.31], [5.35, 3.1, 2.65], [7.3, 9.12, 3.53]], "O": [[0.4, 0.45, 9.94], [9.84, 9.35, 8.41], [3.01, 7.71, 4.17], [9.62, 1.07, 5.42], [4.5, 7.68, 2.03], [6.83, 9.68, 0.82], [5.97, 5.6, 6.45], [9.28, 3.46, 6.22], [1.78, 9.46, 0.23], [2.21, 4.85, 9.35], [9.06, 7.33, 10.34], [2.5, 9.66, 2.71], [10.53, 9.67, 3.84], [7.71, 1.76, 7.3], [9.19, 8.68, 1.69], [4.18, 2.94, 8.47], [8.6, 0.4, 10.35], [7.19, 1.88, 4.27], [1.99, 7.22, 1.77], [7.73, 6.78, 2.45], [1.47, 2.66, 9.71], [4.82, 0.86, 4.27], [3.88, 8.36, 9.74], [5.26, 7.68, 7.64], [0.78, 6.66, 5.18], [1.45, 0.88, 4.08], [3.46, 9.72, 5.84], [2.44, 7.67, 6.78], [3.66, 0.4, 10.16], [0.56, 0.3, 1.61]], "Si": [[9.2, 4.49, 2.69], [9.23, 1.93, 6.77], [2.22, 4.44, 4.22], [8.47, 9.02, 7.62], [4.38, 2.54, 6.79], [6.79, 7.36, 3.68], [4.52, 1.73, 9.94], [3.79, 3.46, 2.01], [2.06, 2.18, 4.72], [2.91, 9.65, 9.75], [5.02, 5.14, 5.2], [7.97, 9.76, 2.07], [3.67, 4.23, 9.63], [2.41, 6.86, 5.4], [4.95, 7.27, 9.18], [8.94, 7.07, 1.3], [4.15, 0.47, 5.72], [8.29, 2.16, 3.1], [3.02, 8.15, 2.62], [10.08, 10.16, 5.35], [9.24, 4.32, 10.49], [10.52, 2.22, 9.53], [6.57, 0.81, 7.93], [1.08, 10.4, 3.03], [7.12, 10.48, 10.08], [7.95, 6.74, 9.34], [10.13, 3.76, 4.89], [6.54, 7.07, 6.81], [2.17, 9.29, 6.78], [4.83, 6.05, 2.22], [0.37, 10.5, 8.16], [5.62, 2.3, 4.17], [6.24, 5.48, 10.38]]}}, "density": {"method": "The volume that VASP's r²SCAN+rVV10 gave after the learned potential's quench.", "known_error": "It was 4% from the measured density (root mean square) in 45 oxide glasses and dense films.", "g_per_cm3": 2.62}, "thermal_conductivity": {"method": "Calculated by the harmonic theory of Allen and Feldman, in r²SCAN+rVV10 without spin, by our plane-wave PAW DFT code. That relaxed the cell's atoms again at its volume, to 0.003 eV/Å, and found its force constants by perturbation theory, at 500 eV and Γ. They were interpolated to 4×4×4 wavevectors, with the long-ranged forces of the Born charges. A mode's diffusivity sums its couplings to the others by the heat flux, and we gave that sum's delta function a Gaussian's standard deviation of 1.9 meV, which is four spacings of the lower half of the modes. The modes have Bose–Einstein statistics, and the structure is frozen at every temperature. Anharmonicity, the long free paths of sound waves, any electrons' heat and a film's interfaces are left out.", "known_error": "It usually reads low, and it failed its check on films. For about 55 bulk oxide glasses at room temperature, it gave a median 0.8 of the measured value, and 0.65 to 1.1 for eight in ten. About a quarter of those were measured as diffusivities, which we multiplied by our own heat capacities. For 19 oxide and nitride films the median was 0.8 too, but that range was 0.5 to 1.6, and it predicted the changes between one laboratory's films no better than assuming none. In–Zn and In–Ga–Zn oxides read 0.45 to 0.75, and no oxide of Hf or Zr could be checked. Other temperatures are nearly unchecked, and the cold values can be much lower still, as Si₃N₄'s was at 100 K.", "cautions": ["Some of these results are doubtful; see the notes after them."], "at_300_k_w_per_m_k": 0.99, "along_x_y_and_z_at_300_k_w_per_m_k": [0.924, 0.991, 1.05], "by_temperature_w_per_m_k": {"100 K": 0.392, "150 K": 0.602, "200 K": 0.765, "250 K": 0.891, "300 K": 0.99, "400 K": 1.13, "500 K": 1.21, "600 K": 1.27}, "notes_on_the_results": {"cautions": ["In this cell, halving or doubling the Gaussian changes the value at 100 K by 11%."]}}, "dielectric_response": {"method": "Perturbation theory in r²SCAN+rVV10 by our DFT code, on a shifted 2×2×2 mesh, with the ions' part from the harmonic modes at Γ. One soft mode can dominate that part in a cell.", "known_error": "These weren't themselves checked against measurements. In 356 oxide cells both constants were a median 2% above those of a method in VASP, whose static constant erred by about 25% against measured oxides. That one was 1.6 to 1.8 times too high for five of nine films with much La or Zr, and only 0.4 to 0.6 of the four highest measured constants, those of Nb₂O₅, SrTa₂O₆, LaLuO₃ and a bismuth borate.", "electronic_dielectric_constant": 3.05, "static_dielectric_constant": 5.67, "mean_born_charges_e": {"B": 1.99, "N": -2.11, "O": -1.78, "Si": 3.18}}, "run_times": ["r²SCAN+rVV10 relaxation, perturbation theory with a field and Allen–Feldman sums in our DFT code (101 atoms): 352 s on 16 vCPUs (AMD EPYC)."]}